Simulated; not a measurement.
{"formula": "C30H18N4O6", "space_group": "P1", "property": "relaxed structure and formation energy", "method": {"name": "r²SCAN+rVV10", "program": "dft", "known_error": "On molecular and organic crystals with hydrogen in our tests, none with a Hubbard U, it put 14 formation energies 0.1 eV per atom below their measured enthalpies, and made volumes 5% too small, on average. Its competing phases and elements may have used any of our builds. Put on one zero, their energies agreed within 0.13 meV per atom in nine of ten, but about one magnetic run in fifty ended in another state."}, "notes": ["The hull is built from a list of measured and predicted phases of these elements, in the same method. Most of those were relaxed by a learned potential and then loosely by DFT, which in a few left the potential's cell as it was.", "The formation energy leaves out zero-point energy, which matters with so much hydrogen.", "The cohesive energy is relative to free atoms, and not to free molecules.", "An organic compound can lie far above the hull and still keep, since its bonds change only over high barriers.", "The groups are judged by their atoms' distances, and leave out bonds to metals.", "A label such as C1 counts that element's sites, in the structure's order.", "The formation energy is relative to graphite, H₂ molecules, O₂ molecules and N₂ molecules.", "Our list of phases has no other structure of this formula, so none was compared."], "caution": "Some of these results are doubtful; see the notes after them.", "structure": {"cell": {"a": 7.187, "b": 7.68, "c": 11.658, "alpha": 96.11, "beta": 105.14, "gamma": 107.3}, "sites": [["C", "1a", 0, 0, 0], ["C", "1a", 0.0221, 0.1655, 0.6167], ["C", "1a", 0.104, 0.673, 0.4633], ["C", "1a", 0.1251, 0.1434, 0.2068], ["C", "1a", 0.142, 0.6171, 0.268], ["C", "1a", 0.1689, 0.1699, 0.4519], ["C", "1a", 0.1905, 0.1931, 0.5773], ["C", "1a", 0.2249, 0.7104, 0.3867], ["C", "1a", 0.321, 0.1893, 0.2894], ["C", "1a", 0.342, 0.2035, 0.4106], ["C", "1a", 0.3179, 0.6712, 0.9311], ["C", "1a", 0.3366, 0.5272, 0.9881], ["C", "1a", 0.4288, 0.0057, 0.9276], ["C", "1a", 0.4482, 0.8561, 0.9849], ["C", "1a", 0.488, 0.5622, 0.1007], ["C", "1a", 0.5618, 0.1828, 0.9784], ["C", "1a", 0.6068, 0.891, 0.0969], ["C", "1a", 0.622, 0.7391, 0.153], ["C", "1a", 0.7225, 0.2144, 0.0855], ["C", "1a", 0.7526, 0.0737, 0.1449], ["C", "1a", 0.7983, 0.0851, 0.41], ["C", "1a", 0.7977, 0.7019, 0.8211], ["C", "1a", 0.8015, 0.8749, 0.7939], ["C", "1a", 0.8242, 0.1092, 0.5323], ["C", "1a", 0.8906, 0.6868, 0.9383], ["C", "1a", 0.905, 0.5471, 0.4195], ["C", "1a", 0.9056, 0.0286, 0.8858], ["C", "1a", 0.9444, 0.4857, 0.234], ["C", "1a", 0.949, 0.1082, 0.2408], ["C", "1a", 0.9691, 0.1171, 0.3662], ["H", "1a", 0.0408, 0.1864, 0.7129], ["H", "1a", 0.2253, 0.6387, 0.2028], ["H", "1a", 0.2035, 0.6467, 0.8439], ["H", "1a", 0.2355, 0.3858, 0.9474], ["H", "1a", 0.3431, 0.233, 0.641], ["H", "1a", 0.3101, 0.9769, 0.8417], ["H", "1a", 0.3794, 0.809, 0.4213], ["H", "1a", 0.4526, 0.2172, 0.2564], ["H", "1a", 0.4921, 0.2449, 0.477], ["H", "1a", 0.5005, 0.4484, 0.146], ["H", "1a", 0.5519, 0.2991, 0.9352], ["H", "1a", 0.6465, 0.045, 0.3452], ["H", "1a", 0.6924, 0.0873, 0.5649], ["H", "1a", 0.7417, 0.764, 0.2378], ["H", "1a", 0.7237, 0.8845, 0.7033], ["H", "1a", 0.8085, 0.5219, 0.4779], ["H", "1a", 0.8853, 0.5524, 0.9604], ["H", "1a", 0.9106, 0.1672, 0.8728], ["O", "1a", 0.0738, 0.7326, 0.6536], ["O", "1a", 0.114, 0.1536, 0.0871], ["O", "1a", 0.364, 0.8726, 0.6261], ["O", "1a", 0.6099, 0.5544, 0.6252], ["O", "1a", 0.7177, 0.3893, 0.7498], ["O", "1a", 0.8689, 0.3913, 0.1178], ["N", "1a", 0.1862, 0.7653, 0.5893], ["N", "1a", 0.7017, 0.5381, 0.7259], ["N", "1a", 0.8266, 0.4533, 0.3054], ["N", "1a", 0.9907, 0.8351, 0.0274]], "relaxed_in": "r²SCAN+rVV10", "before_relaxation": {"source": "a measured one from the Crystallography Open Database", "space_group": "P1", "cell": {"a": 7.457, "b": 7.947, "c": 11.748, "alpha": 96.86, "beta": 104.06, "gamma": 108.6}, "sites": [["C", "1a", 0, 0, 0], ["C", "1a", 0.0011, 0.1729, 0.6083], ["C", "1a", 0.097, 0.6734, 0.4572], ["C", "1a", 0.1145, 0.1474, 0.2052], ["C", "1a", 0.1297, 0.6105, 0.2642], ["C", "1a", 0.1488, 0.1765, 0.4482], ["C", "1a", 0.1625, 0.199, 0.5709], ["C", "1a", 0.2109, 0.7062, 0.3807], ["C", "1a", 0.3016, 0.1949, 0.2888], ["C", "1a", 0.318, 0.21, 0.4073], ["C", "1a", 0.3229, 0.6772, 0.9393], ["C", "1a", 0.3426, 0.5407, 0.993], ["C", "1a", 0.4328, 0.0035, 0.935], ["C", "1a", 0.4523, 0.8592, 0.9895], ["C", "1a", 0.4936, 0.5771, 0.1008], ["C", "1a", 0.5623, 0.1766, 0.9831], ["C", "1a", 0.6102, 0.8957, 0.0965], ["C", "1a", 0.6247, 0.7482, 0.1503], ["C", "1a", 0.7226, 0.2111, 0.0861], ["C", "1a", 0.7529, 0.0767, 0.143], ["C", "1a", 0.7908, 0.0936, 0.4051], ["C", "1a", 0.7984, 0.7068, 0.8262], ["C", "1a", 0.8101, 0.8742, 0.7999], ["C", "1a", 0.8128, 0.1187, 0.5257], ["C", "1a", 0.8857, 0.6942, 0.94], ["C", "1a", 0.9056, 0.5503, 0.4164], ["C", "1a", 0.9128, 0.0231, 0.8882], ["C", "1a", 0.9391, 0.483, 0.2325], ["C", "1a", 0.9433, 0.1144, 0.238], ["C", "1a", 0.9589, 0.1258, 0.3623], ["H", "1a", 0.0024, 0.1829, 0.6871], ["H", "1a", 0.2074, 0.6199, 0.2081], ["H", "1a", 0.2264, 0.6559, 0.8671], ["H", "1a", 0.2554, 0.4269, 0.9601], ["H", "1a", 0.2994, 0.2389, 0.6311], ["H", "1a", 0.3334, 0.9829, 0.8661], ["H", "1a", 0.3454, 0.7889, 0.4121], ["H", "1a", 0.4134, 0.2119, 0.2581], ["H", "1a", 0.4484, 0.2539, 0.4651], ["H", "1a", 0.5024, 0.4859, 0.1331], ["H", "1a", 0.5444, 0.2709, 0.9461], ["H", "1a", 0.6574, 0.0539, 0.3451], ["H", "1a", 0.7074, 0.1009, 0.5491], ["H", "1a", 0.7314, 0.7759, 0.2301], ["H", "1a", 0.7494, 0.8699, 0.7201], ["H", "1a", 0.8214, 0.5229, 0.4691], ["H", "1a", 0.8794, 0.5749, 0.9551], ["H", "1a", 0.9164, 0.1409, 0.8811], ["O", "1a", 0.0757, 0.737, 0.649], ["O", "1a", 0.1089, 0.1543, 0.0861], ["O", "1a", 0.351, 0.8761, 0.6162], ["O", "1a", 0.6121, 0.5559, 0.6323], ["O", "1a", 0.6981, 0.3977, 0.7551], ["O", "1a", 0.8653, 0.3875, 0.1165], ["N", "1a", 0.1806, 0.7673, 0.5832], ["N", "1a", 0.6952, 0.5423, 0.7313], ["N", "1a", 0.8256, 0.4556, 0.3032], ["N", "1a", 0.9878, 0.8417, 0.0283]]}}, "values": {"formation_energy_eV_per_atom": -0.041, "energy_above_hull_meV_per_atom": 361, "cohesive_energy_eV_per_atom": 5.38, "band_gap_eV": 1.92, "gap_is_direct": false, "least_direct_gap_eV": 1.96, "density_g_per_cm3": 1.52, "volume_Å3_per_atom": 10.02, "magnetic_order": "none", "covalent_groups_of_non_metals_per_formula_unit": {"C30H18N4O6": 1}, "dimensions_of_bonding": 0, "is_polar": true, "nearest_neighbours_Å": {"C–H": 1.08, "O–N": 1.23, "C–N": 1.33, "C–O": 1.35, "C–C": 1.37}, "neighbours": {"C1 and C28": "1 N at 1.33 Å, 1 O at 1.35 Å and 1 C at 1.40 Å", "C2, C5, C7, C8, C9, C10, C11, C12, C13, C15, C16, C18, C21, C23, C24 and C27": "1 H at 1.08 Å and 2 C at 1.37 to 1.42 Å (C–C–C 117 to 121°)", "C3 and C22": "2 C at 1.39 to 1.40 Å and 1 N at 1.44 Å", "C4 and C19": "2 C at 1.38 to 1.40 Å and 1 O at 1.39 Å", "C6, C14, C17, C20, C29 and C30": "3 C at 1.38 to 1.48 Å", "C25 and C26": "1 H at 1.08 Å, 1 N at 1.33 Å and 1 C at 1.39 Å (N–C–C 122°)", "H1, H2, H3, H4, H5, H6, H7, H8, H9, H10, H11, H12, H13, H14, H15, H16, H17 and H18": "1 C at 1.08 Å", "O1, O3, O4 and O5": "1 N at 1.23 to 1.24 Å", "O2 and O6": "2 C at 1.35 to 1.39 Å (118 to 121° apart)", "N1 and N2": "2 O at 1.23 to 1.24 Å (124° apart) and 1 C at 1.44 Å", "N3 and N4": "2 C at 1.33 Å (117 to 118° apart)"}, "lowest_mixture_of_other_formulas": [{"formula": "C", "share_of_atoms": 0.491}, {"formula": "(NH4)2CO3·H2O", "space_group": "Pnma", "share_of_atoms": 0.293, "formation_energy_eV_per_atom": -0.855, "structure_is_from": "OQMD"}, {"formula": "NH3·H2O", "space_group": "Pbca", "share_of_atoms": 0.121, "formation_energy_eV_per_atom": -0.675}, {"formula": "NH4CH2O2N", "space_group": "Ibam", "share_of_atoms": 0.095, "formation_energy_eV_per_atom": -0.731, "structure_is_from": "the Materials Project"}], "energy_above_that_mixture_meV_per_atom": 361}, "measured": ["Measured at an unlisted temperature: a = 7.457 Å, b = 7.947 Å, c = 11.748 Å, α = 96.86°, β = 104.06° and γ = 108.60° (Wang et al., Acta Crystallographica E, 2003; COD 2201997). The relaxed volume is 7.1% smaller. In the measured cell, the relaxed fractional coordinates put every atom but H within 0.18 Å of its measured place, and every H within 0.35 Å. A measured place of H is often rough, above all where it was found with X-rays, which hardly see H and put it too near the atom that it is bonded to."], "notes_on_the_results": {"notes": ["DFT reaches this structure both by itself and after a learned potential has taken the relaxation's first steps. No distortion of lower symmetry was looked for, except any that an order of spins or orbitals brings, so the crystal may be unstable against one.", "Its volume ends 7% smaller than in the measured structure from which it began. The calculation leaves out thermal and zero-point expansion.", "The strongest bonds, judged by their lengths, form separate C₃₀H₁₈O₆N₄ groups, and the shortest contact between those is H–H at 2.26 Å. Between atoms other than H it is O–N at 3.03 Å.", "No moments survive from a start with parallel spins.", "The band gap is indirect, from the zone-boundary point k = (0, 0, 0.5) to the zone-boundary point k = (0, 0.5, −0.5). The least direct gap lies at the zone-boundary point k = (0, 0.5, −0.5). Here k is in the reciprocal axes of the conventional cell.", "In our tests on crystals of molecules, so narrow a gap in r²SCAN+rVV10 was typically 25 to 40% narrower than HSE06's, which may itself be too narrow."]}, "run_times": {"relaxation_and_ground_state": ["The learned potential PET-MAD, first guess at the structure, which DFT may not use (58 atoms): 61 s on 4 vCPUs (AMD EPYC).", "r²SCAN+rVV10 single point, 2 runs (58 atoms, 18 k-points, spin-polarised): 26 to 42 s each on 16 vCPUs.", "r²SCAN+rVV10 relaxation, 4 runs (58 atoms): from 16 s (18 k-points, 2 steps) to 48 s (18 k-points, 13 steps) on 16 vCPUs (AMD EPYC), summing to 2.1 min.", "r²SCAN+rVV10 single point with band energies, 2 runs (58 atoms, 18 k-points): 20 s (bands at 22 k-points) and 41 s (bands at 80 k-points) on 16 vCPUs (AMD EPYC).", "Together these used 73 vCPU-minutes."]}}